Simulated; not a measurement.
{"formula": "ZnGa2Se4", "space_group": "I-4", "property": "relaxed structure and ground state", "method": {"name": "revPBE+D3", "program": "dft", "in_general": "The crystal is relaxed with density functional theory in a plane-wave PAW code, using revPBE+D3, with spin. That is revPBE, a GGA functional, with the D3(BJ) correction for dispersion forces. DFT starts from a learned potential's guess (PET-MAD or PET-OMat) where that lies near the starting structure, and from the starting structure too where the guess goes far. A few collinear magnetic orders are tried wherever a moment survives, and the relaxation keeps the starting symmetry unless such an order lowers it. All this is at 0 K, for perfectly ordered crystals, without zero-point energy, spin–orbit coupling or a Hubbard U."}, "structure": {"cell": {"a": 5.48, "c": 10.839}, "sites": [["Zn", "2a", 0, 0, 0], ["Ga", "2b", 0, 0, 0.5], ["Ga", "2c", 0, 0.5, 0.25], ["Se", "8g", 0.2273, 0.2673, 0.6359]], "relaxed_in": "revPBE+D3", "starting_structure": "a calculated one from the Materials Project", "before_relaxation": {"space_group": "I-4", "cell": {"a": 5.561, "c": 10.953}, "sites": [["Zn", "2a", 0, 0, 0], ["Ga", "2b", 0, 0, 0.5], ["Ga", "2c", 0, 0.5, 0.25], ["Se", "8g", 0.2357, 0.2572, 0.6322]]}}, "values": {"volume_Å3_per_atom": 23.25, "density_g_per_cm3": 5.31, "formation_energy_eV_per_atom": -0.611, "band_gap_eV": 1.64, "least_direct_gap_eV": 1.64, "magnetic_order": "none"}, "notes_on_the_results": {"notes": ["Relaxed ZnGa₂Se₄: space group I-4, 7 atoms in the primitive cell, 23.25 Å³ per atom, 5.31 g/cm³", "Neighbours: Zn has 4 Se at 2.46 Å [ZnSe₄ tetrahedron]. Ga1 has 4 Se at 2.42 Å [GaSe₄ tetrahedron, angles 105 to 112°]. Ga2 has 4 Se at 2.43 Å [GaSe₄ tetrahedron, angles 105 to 119°]. Se has 2 Ga at 2.42 and 2.43 Å and 1 Zn at 2.46 Å. The shortest Zn–Ga distance is 3.85 Å and Ga–Ga 3.85 Å.", "Formation energy: −0.611 eV per atom, from hcp Zn (space group P6_3/mmc), α-Ga (space group Cmce) and trigonal Se (space group P3_121).", "Magnetism: no moments survive from a start with parallel spins.", "Band gap (revPBE+D3): 1.64 eV, direct, at Γ."]}, "run_times": {"this_calculation": ["revPBE+D3 single point, 2 runs (7 atoms): 5 s (4×4×4 k-mesh, spin-polarised) and 7 s (245 k-points) on 4 vCPUs (AMD EPYC).", "revPBE+D3 relaxation (7 atoms, 4×4×4 k-mesh, 5 steps): 6 s on 4 vCPUs (AMD EPYC).", "revPBE+D3 single point with band energies, 2 runs (7 atoms, 75 k-points): 4 s (bands at 13 k-points) and 7 s (bands at 80 k-points) on 4 vCPUs (AMD EPYC).", "s-dftd3, D3 dispersion energies at several volumes (7 atoms): 1 s on 4 vCPUs (AMD EPYC).", "Together these used 2.0 vCPU-minutes."]}}